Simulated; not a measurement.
{"formula": "Ag3BiF7", "space_group": "Cm", "property": "piezoelectric response", "method": {"name": "r²SCAN, from the Berry phases and stresses of strained cells, the Born charges and the vibrations at Γ, at 0 K, with those charges from Berry phases, and with the electronic permittivity in PBEsol+U (U = 5 eV on Ag), in its magnetic order", "program": "dft", "known_error": "In our tests of r²SCAN on three crystals like wurtzite, d₃₃ was 2 to 20% from the measured one, and a soft crystal's coefficients, or those whose electrons' and atoms' parts largely cancel, can be much further off; none of those tests was on a magnet."}, "notes": ["The coefficients are the independent ones of one domain, in Voigt's notation, with x along a and y in the plane of a and b. e is for a held strain, and d for a free crystal. Both change sign in the inverted crystal.", "The values leave out spin–orbit coupling.", "The remaining notes are on the crystal's structure and ground state.", "r²SCAN can choose the wrong magnetic order, or give one to a crystal that really has none."], "caution": "Some of these results are doubtful; see the notes after them.", "values": {"largest_longitudinal_e_C_per_m2": null, "largest_longitudinal_d_pC_per_N": null, "largest_shear_d_pC_per_N": null, "size_of_hydrostatic_d_pC_per_N": null, "largest_longitudinal_g_mV_m_per_N": null, "largest_thickness_coupling_k2_percent": null, "largest_shear_thickness_coupling_k2_percent": null, "largest_clamped_film_e31f_C_per_m2": null, "largest_harvesting_figure_GPa": null, "e_C_per_m2": null, "d_pC_per_N": null}, "structure": {"cell": {"a": 7.962, "b": 7.844, "c": 6.838, "beta": 126.21}, "sites": [["Ag", "2a", 0, 0, 0], ["Ag", "4b", 0.0131, 0.2405, 0.5023], ["Bi", "2a", 0.5306, 0, 0.9719], ["F", "2a", 0.2182, 0, 0.8634], ["F", "2a", 0.5811, 0, 0.6328], ["F", "2a", 0.9181, 0, 0.2888], ["F", "4b", 0.0873, 0.2947, 0.2296], ["F", "4b", 0.4001, 0.2482, 0.7408]], "relaxed_in": "r²SCAN", "starting_structure": "a calculated one from the Alexandria database"}, "ground_state": {"method": "r²SCAN", "program": "dft", "energy_above_hull_meV_per_atom": 39, "magnetic_order": "antiferromagnetic", "kind_of_order_is_decided_in_this_method": false}, "notes_on_the_results": {"notes": ["Perturbation theory here doesn't take r²SCAN with spin, so the electronic permittivity, on which k² and g rest in part, is PBEsol+U's. HSE06 gave no electronic permittivity. The response to a field didn't converge with the k-points of our usual mesh, and no finer one was run. So PBEsol stood in for HSE06, with a U of 5 eV on Ag. In our tests PBEsol+U's value was 8 to 34% above HSE06's in seven magnets, and 81% in one with a narrow gap, so it doesn't compare well with another crystal's in HSE06.", "The numbers that follow are only as calculated, and are too unsure to count as results. In PBEsol+U the least direct gap is only 0.30 eV, just under our limit of 0.3 eV, below which the response to a field may not be converged.", "Piezoelectric stress coefficients, with x along a and y in the plane of a and b: e₁₁ = −0.17, e₁₂ = −0.42, e₁₃ = −0.27, e₁₅ = 0.06, e₂₄ = 0.66, e₂₆ = −0.39, e₃₁ = 0.40, e₃₂ = −0.04, e₃₃ = 0.14 and e₃₅ = −0.16 C/m².", "Elastic constants, with the atoms free and no field: C₁₁ = 65.0, C₁₂ = 57.2, C₁₃ = 50.2, C₂₂ = 96.0, C₂₃ = 55.7, C₃₃ = 78.6, C₄₄ = 12.2, C₅₅ = 15.1, C₆₆ = 11.1, C₁₅ = −17.2, C₂₅ = −7.6, C₃₅ = −12.9 and C₄₆ = −1.9 GPa.", "The longitudinal e is largest in size along (x, y, z) = (−0.47, 0.73, 0.49), at +0.80 C/m². Of that, +0.25 comes from the electrons with the atoms held, and +0.55 from the atoms' shifts, to which the vibration at 157 cm⁻¹ (57% F and 37% Ag, by kinetic energy) gives +0.31.", "A plate's most nearly longitudinal thickness vibration has a coupling k² of up to 3.4%, with the plate's normal along (x, y, z) = (−0.61, −0.61, 0.50). Along it, the static permittivity with the cell held is 19.2, and the stiffness against stretching is 97 GPa. A shear thickness vibration's k² is too unsure to count as a result, since a small error in the forces would change it by more than a quarter.", "In a film that its substrate holds in the plane, the transverse coefficient e₃₁,f, which is the charge on its faces for a stretch in the plane, is up to 0.97 C/m² in size, with the film's normal along (x, y, z) = (−0.28, 0.85, 0.44). With that normal, e₃₁,f is −0.97 C/m² for a stretch along (x, y, z) = (−0.42, −0.53, 0.74), against −0.25 for one across that. Of the −0.97, −0.55 comes from the electrons with the atoms held, and −0.42 from the atoms' shifts, to which the vibration at 157 cm⁻¹ (57% F and 37% Ag, by kinetic energy) gives −0.56. The harvesting figure e₃₁,f²/ε is up to 3.9 GPa, with the normal along (x, y, z) = (−0.34, 0.79, 0.51), where e₃₁,f is 0.95 C/m² in size and the film's relative permittivity is 26.3.", "The strain coefficients d are too unsure to count one by one, since together they would change by more than a quarter with C₁₁, C₂₂, … C₆₆ each 1 GPa stiffer and the vibrations stiffer by their likely error. Most of that change comes from the vibrations, the lowest of which is at 36 cm⁻¹. So stiffened, a plate's largest voltage coefficient g would be 79.7 mV m/N. The largest longitudinal d is less sensitive, and is 21.6 pC/N in size, with the field along (x, y, z) = (−0.40, 0.80, 0.45). The largest shear coefficient is less sensitive, and is 56.8 pC/N in size, with the field along b. The hydrostatic coefficient, which is the polarisation that an equal pressure on all sides gives, is less sensitive, and is 5.4 pC/N in size.", "Those oversensitive figures came out as follows: the shear k² 12.8% and a plate's largest g 120.6 mV m/N.", "A comparison in PBEsol, with a U of 5 eV on Ag, on the crystal relaxed again, gave no result. In PBEsol+U the least direct gap is only 0.18 eV, under our limit of 0.3 eV, below which the response to a field may not be converged. That relaxation, and any run in PBEsol with phonons or Berry phases, count in this record's times, but not in its values.", "The remaining notes are on the crystal's structure and ground state.", "The magnetic order is undecided, since the lowest states are too close to rank with confidence.", "The gap depends on the order: in r²SCAN and on the same k-points, another state, with a net moment of 1.0 μB per formula unit, has a gap that is 0.18 eV narrower.", "Without a U, the gap in r²SCAN of a compound with moments on an open d shell can be several times too narrow."]}, "run_times": {"this_property": ["r²SCAN finite-difference Γ-point phonons with their ground state (22 atoms, 120 k-points, spin-polarised): 85 min on 16 vCPUs (Intel Xeon).", "r²SCAN single point with Berry-phase polarisation, 48 runs (22 atoms, spin-polarised): from 26 s (256 k-points) to 3.1 min (196 k-points) on 16 vCPUs, summing to 83 min.", "HSE06 single point (22 atoms, 30 k-points, spin-polarised): 1.7 min on 16 vCPUs (Intel Xeon).", "HSE06 DFPT permittivity and Born charges with their ground state (22 atoms, 30 k-points, spin-polarised): 56 min on 32 vCPUs (Intel Xeon).", "PBEsol+U single point, 6 runs (22 atoms, spin-polarised): from 11 s (16 k-points, light settings) to 24 s (30 k-points) on 4 vCPUs, summing to 1.9 min.", "PBEsol+U single point, 2 runs (22 atoms, spin-polarised): 29 s (128 k-points) and 39 s (120 k-points) on 16 vCPUs.", "PBEsol+U search for the lowest filling of the orbitals, 3 runs (22 atoms, 8 k-points, spin-polarised, light settings): 16 to 28 s each on 4 vCPUs, summing to 68 s.", "PBEsol+U single point with band energies, 4 runs (22 atoms, 120 k-points, spin-polarised): from 36 s (bands at 10 k-points) to 80 s (bands at 134 k-points) on 16 vCPUs, summing to 3.9 min.", "PBEsol+U DFPT permittivity and Born charges with their ground state (22 atoms, 120 k-points, 640-point k-mesh for the field's response in a reduced basis, spin-polarised): 25 min on 32 vCPUs (Intel Xeon).", "PBEsol+U relaxation, 3 runs (22 atoms, spin-polarised): from 32 s (75 k-points, 5 steps) to 37 s (64 k-points, 9 steps) on 16 vCPUs (AMD EPYC), summing to 1.7 min.", "Together these used 91 vCPU-hours."]}}